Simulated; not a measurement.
{"material": "amorphous Al₆₁P₂₅Si₁₄ oxide", "nominal_atomic_percent": {"Al": 21.63, "O": 64.54, "P": 8.87, "Si": 4.96}, "how_its_cells_were_made": "The learned potential PET-MAD-S 1.6 cooled 6 melts of about 101 atoms (starting temperature 3400 to 4200 K) at 74 to 92 K/ps, with its pressure corrected to DFT's, to 45% of their starting temperature, and then to 300 K in a few ps. VASP, in r²SCAN+rVV10 without spin, then relaxed each glass's atoms and volume at 0 K. Springs kept the hot anions from pairing. So fast a quench leaves more disorder than a real glass has, and the composition may really crystallise or unmix.", "cell": "Number 6 of 6. One cell's values scatter about the glass's.", "atoms_in_the_cell": {"Al": 21, "O": 64, "P": 9, "Si": 5}, "structure": {"method": "A learned potential's quench, last relaxed in r²SCAN+rVV10 by our DFT code.", "cubic_cell_side_angstrom": 10.966, "positions_angstrom": {"Al": [[8.23, 3.07, 8.14], [4.71, 7.11, 6.33], [7.0, 0.35, 10.62], [1.68, 2.19, 4.01], [9.1, 0.5, 8.53], [8.65, 5.85, 8.05], [8.49, 8.6, 9.48], [0.73, 10.63, 4.35], [0.39, 3.43, 1.37], [6.1, 4.56, 0.88], [8.23, 2.65, 4.43], [10.21, 1.99, 6.09], [2.08, 8.56, 6.52], [10.64, 4.59, 9.62], [4.42, 10.77, 10.93], [1.99, 6.09, 4.68], [1.46, 6.39, 0.35], [2.11, 10.56, 1.8], [5.82, 0.69, 8.05], [8.64, 6.94, 3.36], [5.33, 9.39, 1.95]], "O": [[0.92, 9.48, 2.68], [6.8, 3.49, 4.88], [3.68, 9.84, 1.52], [9.71, 2.13, 7.75], [7.36, 3.75, 1.72], [9.65, 3.28, 1.02], [1.67, 9.62, 5.31], [9.43, 10.46, 7.14], [3.15, 9.43, 7.61], [4.74, 7.59, 8.04], [0.51, 7.5, 1.25], [7.41, 9.92, 5.53], [4.77, 1.31, 6.76], [9.98, 10.23, 4.52], [4.68, 3.74, 6.47], [5.46, 0.78, 9.76], [1.64, 1.15, 9.15], [3.07, 3.27, 9.82], [7.46, 7.75, 4.34], [0.76, 7.9, 7.5], [10.45, 6.21, 8.89], [0.88, 3.32, 3.0], [2.96, 7.06, 5.86], [4.19, 9.34, 9.85], [5.61, 9.93, 7.85], [9.49, 5.58, 3.91], [6.53, 5.96, 10.89], [0.55, 4.86, 0.22], [0.62, 1.39, 5.24], [3.12, 3.64, 1.52], [7.97, 7.36, 8.41], [3.27, 2.34, 4.92], [8.53, 1.96, 2.85], [1.79, 0.67, 3.15], [5.78, 5.87, 5.83], [1.14, 7.2, 3.64], [5.34, 8.51, 5.47], [0.76, 3.67, 8.65], [2.93, 6.1, 1.23], [1.28, 10.64, 0.21], [6.08, 9.71, 3.48], [8.06, 10.34, 9.56], [9.84, 8.12, 2.96], [7.19, 4.26, 7.37], [5.3, 3.3, 0.06], [3.53, 1.24, 0.55], [10.3, 0.63, 9.88], [10.31, 8.59, 9.47], [8.64, 1.25, 5.45], [7.91, 1.64, 0.41], [8.94, 4.34, 9.16], [3.02, 5.16, 3.58], [9.38, 5.66, 6.52], [0.78, 5.1, 5.41], [0.86, 2.1, 0.31], [7.42, 1.49, 8.27], [7.85, 8.15, 0.09], [5.75, 7.79, 1.43], [7.81, 6.48, 1.92], [1.52, 7.22, 9.78], [2.66, 2.58, 7.28], [9.67, 3.43, 5.22], [5.04, 5.11, 2.17], [6.02, 10.5, 0.82]], "P": [[8.35, 2.63, 1.48], [3.86, 2.45, 6.31], [0.3, 7.55, 8.9], [0.35, 8.04, 2.65], [6.57, 8.92, 4.69], [0.73, 0.86, 10.4], [4.43, 9.07, 8.36], [3.53, 5.03, 2.15], [6.99, 7.13, 0.81]], "Si": [[2.01, 2.72, 8.76], [6.19, 4.36, 6.08], [8.91, 10.58, 5.62], [3.81, 2.79, 0.22], [10.14, 5.04, 5.27]]}}, "density": {"method": "The volume that VASP's r²SCAN+rVV10 gave after the learned potential's quench.", "known_error": "It was 4% from the measured density (root mean square) in 45 oxide glasses and dense films.", "g_per_cm3": 2.53}, "thermal_conductivity": {"method": "Calculated by the harmonic theory of Allen and Feldman, in r²SCAN+rVV10 without spin, by our plane-wave PAW DFT code. That relaxed the cell's atoms again at its volume, to 0.003 eV/Å, and found its force constants by perturbation theory, at 500 eV and Γ. They were interpolated to 4×4×4 wavevectors, with the long-ranged forces of the Born charges. A mode's diffusivity sums its couplings to the others by the heat flux, and we gave that sum's delta function a Gaussian's standard deviation of 1.5 meV, which is four spacings of the lower half of the modes. The modes have Bose–Einstein statistics, and the structure is frozen at every temperature. Anharmonicity, the long free paths of sound waves, any electrons' heat and a film's interfaces are left out.", "known_error": "It usually reads low, and it failed its check on films. For about 55 bulk oxide glasses at room temperature, it gave a median 0.8 of the measured value, and 0.65 to 1.1 for eight in ten. About a quarter of those were measured as diffusivities, which we multiplied by our own heat capacities. For 19 oxide and nitride films the median was 0.8 too, but that range was 0.5 to 1.6, and it predicted the changes between one laboratory's films no better than assuming none. In–Zn and In–Ga–Zn oxides read 0.45 to 0.75, and no oxide of Hf or Zr could be checked. Other temperatures are nearly unchecked, and the cold values can be much lower still, as Si₃N₄'s was at 100 K.", "at_300_k_w_per_m_k": 0.888, "along_x_y_and_z_at_300_k_w_per_m_k": [0.928, 0.898, 0.838], "by_temperature_w_per_m_k": {"100 K": 0.422, "150 K": 0.597, "200 K": 0.724, "250 K": 0.818, "300 K": 0.888, "400 K": 0.982, "500 K": 1.04, "600 K": 1.08}}, "dielectric_response": {"method": "Perturbation theory in r²SCAN+rVV10 by our DFT code, on a shifted 2×2×2 mesh, with the ions' part from the harmonic modes at Γ. One soft mode can dominate that part in a cell.", "known_error": "These weren't themselves checked against measurements. In 356 oxide cells both constants were a median 2% above those of a method in VASP, whose static constant erred by about 25% against measured oxides. That one was 1.6 to 1.8 times too high for five of nine films with much La or Zr, and only 0.4 to 0.6 of the four highest measured constants, those of Nb₂O₅, SrTa₂O₆, LaLuO₃ and a bismuth borate.", "electronic_dielectric_constant": 2.34, "static_dielectric_constant": 5.5, "mean_born_charges_e": {"Al": 2.73, "O": -1.64, "P": 3.53, "Si": 3.14}}, "run_times": ["r²SCAN+rVV10 relaxation, perturbation theory with a field and Allen–Feldman sums in our DFT code (99 atoms): 494 s on 16 vCPUs (AMD EPYC)."]}